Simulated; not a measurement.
{"formula": "TlVW2O8", "space_group": "P-3m1", "property": "Bader charges", "method": {"name": "r²SCAN+U (U = 1 eV on V and 3 eV on W), with Bader's analysis of the density", "program": "our DFT code", "known_error": "In our tests on over 100 crystals, our DFT code's and VASP's mean charges of an element differed by 0.01 e in the median, and by about 0.3 e at most, in perchlorates, where our DFT code's match a calculation with all the electrons."}, "notes": ["Sites are numbered by element in the order of the structure's list, and are given only where an element's atoms differ by 0.05 e or more.", "A Bader charge is not an oxidation state: in a salt it's usually smaller, and in an alloy it also counts how the atoms share the space.", "Our own script averages the atoms' charges, and gives any maximum of the density on a bond between two like atoms of a non-metal or metalloid to those atoms.", "The values leave out spin–orbit coupling.", "The remaining notes are on the crystal's structure and ground state.", "In our tests on oxides, the gap in r²SCAN with a U missed measured ones by 0.5 eV on average, and was about as often too wide as too narrow.", "r²SCAN+U can choose the wrong magnetic order, or give one to a crystal that really has none."], "structure": {"cell": {"a": 5.724, "c": 7.368}, "sites": [["Tl", "1a", 0, 0, 0], ["V", "1b", 0, 0, 0.5], ["W", "2d", "1/3", "2/3", 0.2636], ["O", "2d", "1/3", "2/3", 0.0272], ["O", "6i", 0.1622, 0.8378, 0.3408]], "relaxed_in": "r²SCAN+U (U = 1 eV on V and 3 eV on W)", "starting_structure": "a calculated one from the Open Quantum Materials Database"}, "values": {"mean_charges_e": {"Tl": 0.86, "V": 2.1, "W": 3.01, "O": -1.12}, "charges_of_unlike_sites_e": {"O1": -1.03, "O2": -1.15}, "mean_basin_volumes_Å3": {"Tl": 28.4, "V": 7.8, "W": 12.0, "O": 17.6}}, "ground_state": {"method": "r²SCAN+U", "program": "our DFT code", "energy_above_hull_meV_per_atom": 42, "magnetic_order": "antiferromagnetic"}, "notes_on_the_results": {"notes": ["The basins leave out 4% of the cell, where the density is under 0.001 electrons per bohr³."]}, "run_times": {"this_property": ["Our DFT code, r²SCAN+U single point with Bader charges (24 atoms, 144 k-points, spin-polarised): 42 s on 16 vCPUs (Intel Xeon)."]}}